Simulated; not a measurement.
{"formula": "EuVO4", "space_group": "I4_1/amd", "property": "relaxed structure and ground state", "method": {"name": "revPBE+D3", "program": "dft", "in_general": "The crystal is relaxed with density functional theory in a plane-wave PAW code, using revPBE+D3, with spin. That is revPBE, a GGA functional, with the D3(BJ) correction for dispersion forces. DFT starts from a learned potential's guess (PET-MAD or PET-OMat) where that lies near the starting structure, and from the starting structure too where the guess goes far. A few collinear magnetic orders are tried wherever a moment survives, and the relaxation keeps the starting symmetry unless such an order lowers it. All this is at 0 K, for perfectly ordered crystals, without zero-point energy, spin–orbit coupling or a Hubbard U.", "caveats": ["The ground state's runs didn't search the filling of the open d or f shell, so a state of lower energy, perhaps with a gap, may have been missed."]}, "notes": ["Eu's 4f electrons are in the valence. Functionals often place such levels poorly, and we haven't tested revPBE+D3 on them."], "caution": "Some of these results are doubtful; see the notes after them.", "structure": {"origin_choice": 2, "cell": {"a": 7.281, "c": 6.406}, "sites": [["Eu", "4a", 0, 0.75, 0.125], ["V", "4b", 0, 0.25, 0.375], ["O", "16h", 0, 0.0673, 0.2052]], "relaxed_in": "revPBE+D3", "starting_structure": "a calculated one from the Materials Project", "before_relaxation": {"space_group": "I4_1/amd", "origin_choice": 2, "cell": {"a": 7.295, "c": 6.402}, "sites": [["Eu", "4a", 0, 0.75, 0.125], ["V", "4b", 0, 0.25, 0.375], ["O", "16h", 0, 0.0685, 0.2043]]}}, "values": {"volume_Å3_per_atom": 14.15, "density_g_per_cm3": 5.22, "formation_energy_eV_per_atom": -2.634, "band_gap_eV": 0.0, "magnetic_order": "ferromagnetic", "net_spin_moment_μB_per_formula_unit": 6.0, "largest_atomic_spin_moment_μB": 6.0}, "notes_on_the_results": {"notes": ["Relaxed EuVO₄: space group I4_1/amd, 12 atoms in the primitive cell, 14.15 Å³ per atom, 5.22 g/cm³", "Neighbours: Eu has 8 O (4 at 2.37 and 4 at 2.50 Å) [distorted EuO₈ triangular dodecahedron]. V has 4 O at 1.72 Å [VO₄ tetrahedron, angles 101 to 114°]. O has 1 V at 1.72 Å and 2 Eu at 2.37 and 2.50 Å. The shortest Eu–V distance is 3.20 Å, Eu–Eu 3.98 Å and V–V 3.98 Å.", "Formation energy: −2.634 eV per atom, from bcc Eu (space group Im-3m, antiferromagnetic in revPBE+D3), bcc V (space group Im-3m) and O₂ molecules.", "A moment of about 6 μB marks Eu as trivalent, or nearly so. The real trivalent ion has no moment in its ground state, since its orbital moment, which is left out here, cancels its spin. Functionals also tend to put its one empty majority-spin 4f level too low, which can make a gap far too narrow.", "Magnetism: ferromagnetic, with a net moment of 6.00 μB per formula unit (μ₀M = 0.823 T). The moments within atomic spheres, whose radii are about 0.4 of each atom's shortest bond and so grow with it, are Eu 6.00, O −0.05 μB.", "This is the lowest state found from 21 collinear starts. On one structure close to the final one, rougher runs with fewer k-points give the states these energies in meV per Eu, by the share of Eu–Eu pairs that are opposed: parallel, 0; 1/4 at 3.98 Å and 3/4 at 6.03 Å, +19.4; half at 3.98 Å and half at 6.03 Å, +22; 3/4 at 3.98 Å and 1/4 at 6.03 Å, +31; all at 3.98 Å and all at 6.03 Å, +38. With each relaxed and with the full k-points, the best other state (1/4 at 3.98 Å and 1/4 at 6.03 Å) lies 13.4 meV per Eu higher.", "The starting symmetry leaves electrons in a partly filled degenerate level, so strains that split it were tried too, and led to this state.", "Spin–orbit coupling, which is left out here, splits an f shell's levels by itself, so the real crystal may have no such gain and no such distortion.", "Band gap (revPBE+D3): none, so it is a metal. The density of states at the Fermi level, averaged over about 0.1 eV, is 1.71 per eV per atom. Its spin polarisation is 100%, in favour of the majority spin. It is a half-metal: the minority spin has a gap of 3.20 eV, with the Fermi level 0.63 eV above the gap's lower edge."], "on_the_method": {"caveats": ["A moment of about 6 μB marks Eu as trivalent, or nearly so. The real trivalent ion has no moment in its ground state, since its orbital moment, which is left out here, cancels its spin. Functionals also tend to put its one empty majority-spin 4f level too low, which can make a gap far too narrow."]}}, "run_times": {"this_calculation": ["revPBE+D3 single point, 7 runs (12 atoms, spin-polarised): from 9 s (4×4×4 k-mesh, light settings) to 51 s (8×8×8 k-mesh) on 4 vCPUs, summing to 2.7 min.", "revPBE+D3 relaxation (12 atoms, 6×6×6 k-mesh, spin-polarised, 6 steps): 26 s on 16 vCPUs (Intel Xeon).", "revPBE+D3 single point, 15 runs (spin-polarised, light settings): from 9 s (12 atoms, 96 k-points) to 33 s (24 atoms, 48 k-points) on 4 vCPUs, summing to 3.4 min.", "revPBE+D3 single point, 11 runs (spin-polarised): from 6 s (24 atoms, 64 k-points, light settings) to 35 s (48 atoms, 128 k-points) on 16 vCPUs, summing to 3.5 min.", "revPBE+D3 relaxation, 7 runs (spin-polarised): from 15 s (24 atoms, 108 k-points, 6 steps) to 93 s (48 atoms, 60 k-points, 7 steps) on 16 vCPUs, summing to 3.9 min.", "revPBE+D3 single point with band energies, 2 runs (12 atoms, 500 k-points, spin-polarised): 26 s (bands at 228 k-points) and 29 s (bands at 5 k-points) on 16 vCPUs (Intel Xeon).", "s-dftd3, D3 dispersion energies at several volumes (12 atoms): 1 s on 4 vCPUs (AMD EPYC).", "Together these used 2.7 vCPU-hours."]}}